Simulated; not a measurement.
{"formula": "LaAgTiO4", "space_group": "P4/nmm", "property": "Seebeck coefficient against doping and temperature", "of": {"carriers": "holes"}, "method": {"name": "Boltzmann equation at a constant relaxation time, on r²SCAN's bands with spin–orbit coupling", "program": "The DFT code and BoltzTraP2 26.3.1", "known_error": "In our only tests with gaps over 1 eV in r²SCAN, on three oxides and TiCoSb, whose gaps reach 2.2 eV, it fell short of all 14 measured coefficients, typically by a third. Our checks add no k-points between the lines that a note describes, so a value can occasionally be off by several times what they show, above all where many bands cross near an edge, as in a supercell."}, "notes": ["Each mass is that of one parabolic band with as many holes and the same conductivity or Seebeck coefficient.", "While one sign of carrier conducts, the coefficient depends on how the relaxation time changes with energy, and not on its length. The second set of values has scattering in proportion to the density of states, which in doped crystals missed measurements by more, nearly always falling short, and sometimes had the wrong sign.", "Doping only moves the Fermi level in the static crystal's bands, which is crude at 10²¹ per cm³. Phonon drag and polarons are left out, and whether the crystal can be so doped or so heated isn't calculated.", "The remaining notes are on the crystal's structure and ground state.", "r²SCAN puts Cu's and Ag's filled d levels too high, so such a compound's gap is typically 0.8 to 1.5 eV too narrow, and can close."], "caution": "Some of these results are doubtful; see the notes after them.", "values": {"net_doping_per_cm3": [1e+18, 1e+19, 1e+20, 1e+21], "seebeck_coefficient_microvolt_per_K": {"300 K": [667, 469, 270, 83], "600 K": [739, 540, 343, 155], "900 K": [797, 598, 401, 211]}, "seebeck_coefficient_with_scattering_by_density_of_states_microvolt_per_K": {"300 K": [657, 458, 259, 59], "600 K": [703, 504, 306, 104], "900 K": [742, 544, 346, 147]}, "seebeck_coefficient_by_axis_microvolt_per_K": {"a": {"300 K": [667, 468, 270, 83], "600 K": [737, 539, 341, 153], "900 K": [794, 596, 398, 207]}, "c": {"300 K": [null, null, null, 512], "600 K": [null, null, null, null], "900 K": [null, null, null, null]}}, "conductivity_over_relaxation_time_1e18_per_ohm_m_s": {"300 K": [0.018, 0.18, 1.8, 16], "600 K": [0.014, 0.14, 1.4, 12], "900 K": [0.01, 0.1, 1.0, 8.9]}, "conductivity_over_relaxation_time_by_axis_1e18_per_ohm_m_s": {"a": {"300 K": [0.027, 0.27, 2.6, 24], "600 K": [0.021, 0.21, 2.1, 18], "900 K": [0.015, 0.15, 1.5, 13]}, "c": {"300 K": [null, null, null, 0.051], "600 K": [null, null, null, null], "900 K": [null, null, null, null]}}, "undoped_seebeck_coefficient_microvolt_per_K": {"900 K": -512}, "undoped_seebeck_coefficient_with_scattering_by_density_of_states_microvolt_per_K": {"900 K": -1039}, "undoped_seebeck_coefficient_by_axis_microvolt_per_K": {"a": {"900 K": -491}, "c": {"900 K": -868}}, "undoped_conductivity_over_relaxation_time_1e18_per_ohm_m_s": {"900 K": 7.4e-05}, "undoped_conductivity_over_relaxation_time_by_axis_1e18_per_ohm_m_s": {"a": {"900 K": 0.00011}, "c": {"900 K": 1.2e-05}}, "undoped_carriers_of_each_sign_per_cm3": {"900 K": 1900000000000000.0}, "fermi_level_below_the_valence_band_top_eV": {"300 K": [-0.15, -0.09, -0.03, 0.07], "600 K": [-0.35, -0.23, -0.1, 0.04], "900 K": [-0.57, -0.39, -0.21, -0.02]}, "conductivity_mass_in_electron_masses": {"300 K": [1.6, 1.6, 1.6, 1.8], "600 K": [2.0, 2.0, 2.0, 2.3], "900 K": [2.8, 2.8, 2.8, 3.2]}, "seebeck_mass_in_electron_masses": {"300 K": [3.8, 3.8, 3.7, 2.9], "600 K": [3.3, 3.3, 3.3, 3.2], "900 K": [3.5, 3.5, 3.5, 3.5]}, "highest_power_factor_over_relaxation_time_1e10_W_per_m_K2_s": {"300 K": 16, "600 K": 29, "900 K": 40}, "doping_at_that_power_factor_per_cm3": {"300 K": 3e+20, "600 K": 8e+20, "900 K": 1e+21}, "seebeck_coefficient_at_that_power_factor_microvolt_per_K": {"300 K": 172, "600 K": 172, "900 K": 211}, "gap_of_these_bands_eV": 1.9}, "structure": {"origin_choice": 2, "cell": {"a": 3.717, "c": 13.532}, "sites": [["Ag", "2c", 0.25, 0.25, 0.0759], ["La", "2c", 0.25, 0.25, 0.3923], ["Ti", "2c", 0.25, 0.25, 0.7739], ["O", "2c", 0.25, 0.25, 0.5692], ["O", "2c", 0.25, 0.25, 0.9046], ["O", "4f", 0.75, 0.25, 0.2649]], "relaxed_in": "r²SCAN", "starting_structure": "a measured one from the Crystallography Open Database"}, "ground_state": {"method": "r²SCAN", "program": "dft", "energy_above_hull_meV_per_atom": 83, "magnetic_order": "none"}, "notes_on_the_results": {"notes": ["The bands have a gap of 1.90 eV, against a gap of 1.93 eV without spin–orbit coupling. r²SCAN puts empty f bands too low and filled ones too high, so these results would be unreliable if the narrow f bands of La lay near a band edge, which this calculation doesn't tell.", "The sums count the calculated bands' states within 1.2 eV of the band edges, with BoltzTraP2's limit on the Fermi function's argument (fd._FD_XMAX) set to 60. For the second set, our script finds the mean squared velocity at each energy in bins of 0.005 meV, on up to eight randomly shifted k-meshes.", "BoltzTraP2 interpolated the bands from 423 k-points that symmetry leaves distinct, and misses further points near the edges by about 1 meV. The crystal's lattice planes lie up to 13.5 Å apart, so each k-point near a band edge was put on a line of 16 across the zone, at right angles to those planes. As a check, the sums were repeated with lines of half as many, and with a Fourier series that is smoother from one line to the next, each time with other random shifts. That changes the given tables of Seebeck coefficients and conductivities by 4% or less, with a coefficient's size taken as at least 86 μV/K and at most 500. Any that it changes by over 5%, or doesn't give, is null, as is an axis's coefficient wherever its conductivity is. So is any mass or power factor that rests on one, or itself changes by over 10%, or whose best doping isn't settled.", "The undoped values hang on the gap, and the coefficient above all on the assumption that electrons and holes have the same relaxation time. At 900 K they hold only for a perfect crystal, since a real one's defects can outnumber so few carriers. At 300 and 600 K so few carriers cross the gap that they aren't given.", "The values without an axis are for grains of all orientations side by side. It can conduct under 5% as well along c as it does at best, so the coefficient there is of little use.", "The highest power factor is sought among the dopings of 10¹⁷ to 10²¹ per cm³ that give the coefficient the carriers' own sign, and leave the Fermi level within 0.5 eV of the gap. At 900 K it is still rising at one of those limits."]}, "run_times": {"this_property": ["r²SCAN+SOC single point with band energies, 3 runs (14 atoms, 50 k-points): from 10 s (bands at 27 k-points) to 24 s (bands at 88 k-points) on 16 vCPUs (AMD EPYC), summing to 47 s.", "r²SCAN+SOC single point with band energies, 2 runs (14 atoms, 50 k-points, bands at 162 k-points): 26 to 73 s each on 16 vCPUs (Intel Xeon).", "BoltzTraP2, band interpolation and Boltzmann transport, 3 runs (14 atoms, 15 bands): from 18 s (231 irreducible k-points) to 31 s (423 irreducible k-points) on 4 vCPUs (AMD EPYC), summing to 69 s.", "Together these used 44 vCPU-minutes."]}}